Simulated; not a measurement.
{"formula": "MgB2C2", "space_group": "Pnnm", "property": "Bader charges", "method": {"name": "r²SCAN, with Bader's analysis of the density", "program": "our DFT code", "known_error": "In our tests on over 100 crystals, our DFT code's and VASP's mean charges of an element differed by 0.01 e in the median, and by about 0.3 e at most, in perchlorates, where our DFT code's match a calculation with all the electrons."}, "notes": ["A Bader charge is not an oxidation state: in a salt it's usually smaller, and in an alloy it also counts how the atoms share the space.", "Our own script averages the atoms' charges, and gives any maximum of the density on a bond between two like atoms of a non-metal or metalloid to those atoms.", "The remaining notes are on the crystal's structure and ground state.", "The gap in r²SCAN is typically 20 to 30% too narrow, by our tests."], "structure": {"cell": {"a": 4.616, "b": 7.204, "c": 2.766}, "sites": [["Mg", "2a", 0, 0, 0], ["B", "4g", 0.3819, 0.23, 0], ["C", "4g", 0.2869, 0.7205, 0]], "relaxed_in": "r²SCAN", "starting_structure": "a calculated one from the Materials Project"}, "values": {"mean_charges_e": {"Mg": 1.69, "B": 1.86, "C": -2.71}, "mean_basin_volumes_Å3": {"Mg": 5.0, "B": 3.3, "C": 17.2}}, "ground_state": {"method": "r²SCAN", "program": "our DFT code", "energy_above_hull_meV_per_atom": 0, "magnetic_order": "none"}, "run_times": {"this_property": ["Our DFT code, r²SCAN single point with Bader charges (10 atoms, 400 k-points): 12 s on 4 vCPUs (AMD EPYC)."]}}